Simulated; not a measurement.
{"formula": "BaCu2(PO4)2·H2O", "space_group": "P2_12_12_1", "property": "altermagnetism and spin splitting", "method": {"name": "r²SCAN+U (U = 3 eV on Cu)", "program": "dft", "known_error": "Its classing of a given order agreed with a second analysis for all 137 antiferromagnets in our tests, so it is as sure as the calculated order and structure."}, "notes": ["The remaining notes are on the crystal's structure and ground state.", "In our tests on ten oxides and oxychlorides of divalent Cu, the gap in r²SCAN with a U missed measured ones by 0.4 eV on average, and was from 1.0 too narrow to 0.4 too wide.", "r²SCAN+U can choose the wrong magnetic order, or give one to a crystal that really has none."], "structure": {"cell": {"a": 5.17, "b": 9.733, "c": 14.612}, "sites": [["Ba", "4a", 0.0053, 0.0221, 0.4639], ["Cu", "4a", 0.0226, 0.7509, 0.2608], ["Cu", "4a", 0.1043, 0.9869, 0.7193], ["H", "4a", 0.0151, 0.0814, 0.0867], ["H", "4a", 0.1412, 0.4818, 0.3514], ["P", "4a", 0.0158, 0.7759, 0.8667], ["P", "4a", 0.0217, 0.6969, 0.6228], ["O", "4a", 0.0058, 0.3536, 0.8762], ["O", "4a", 0.0107, 0.0412, 0.1484], ["O", "4a", 0.0207, 0.1356, 0.9711], ["O", "4a", 0.0519, 0.8221, 0.9642], ["O", "4a", 0.0577, 0.6188, 0.8601], ["O", "4a", 0.1909, 0.1338, 0.8107], ["O", "4a", 0.2104, 0.3474, 0.1597], ["O", "4a", 0.2276, 0.8451, 0.8037], ["O", "4a", 0.2486, 0.6788, 0.1688]], "relaxed_in": "r²SCAN+U (U = 3 eV on Cu)", "starting_structure": "a measured one from the Crystallography Open Database"}, "values": {"is_altermagnet": false, "largest_spin_moment_within_a_sphere_μB": 0.73, "best_other_order_less_best_altermagnet_meV_per_magnetic_atom": -1.8}, "ground_state": {"method": "r²SCAN+U", "program": "dft", "energy_above_hull_meV_per_atom": 0, "magnetic_order": "antiferromagnetic"}, "notes_on_the_results": {"notes": ["In the calculated order, spins are opposed in all of the Cu1–Cu2 pairs at 3.18 Å and in all at 3.26 Å. An element's sites are numbered as they come in the structure. The real crystal's pattern can be another.", "It isn't an altermagnet, since a translation takes one spin's atoms to the other's, which makes the two spins' bands the same at every k-point. Of the orders that were searched, the best altermagnet lies 1.8 meV per Cu higher. That compares the best order of each sort on the structure and k-points of the search's rougher runs, and so leaves out what each gains by relaxing."]}}